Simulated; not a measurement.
{"series": "Wet etching by water, with 3 further water molecules: InCl₂(H₂O) bound to an element of group V", "what_changes": "the group that leaves", "about": "These values are gathered from the members' own records, and the series may have further members that aren't given here. A pair of members is compared in the methods that have both. The methods disagree on it if two put it in opposite orders, each by more than any stated margin, and it's otherwise too close to tell if one is within that margin. Signs are counted likewise. A percentage is null where the mean size is within the margin. Agreement between methods doesn't show that they're right.", "quantities": [{"quantity": "the free-energy barrier at 25 °C, in kJ/mol, as the largest rise from the separate reactants, their complex or an intermediate", "methods_and_checks": ["Each cluster is a free molecule, whose name gives the bond that breaks after a dash, or as atoms 1 and 2 of its SMILES, and one step's rate isn't a film's etch rate. The functionals' values are def2-TZVPD single points by PySCF 2.15.1, in SMD water unless another continuum is named, on B3LYP-D4's structures, which a learned potential proposed, and with B3LYP-D4's vibrations. Any CCSD(T) is Psi4 1.11's DLPNO, with MP2's correction to the basis limit and ωB97M-V's solvation. The separate reactants are the cluster alone, and the etchant with its waters, each at 1 mol/L but for water, which is pure. Every method's barrier is along the path whose top is the lowest found by ωB97M-V, though it may start from a minimum beside that path, and every method's highest free energy is on that same path, which needn't be the lowest by the other methods. These calculations missed their check against measurements. ωB97M-V's barriers are 13 kJ/mol (17%) off on average for molecules in water, and order 49 of 53 clearly different pairs rightly, but its differences are about as far off as the measured ones are large. Against films' etch rates it's 27 kJ/mol (30%) off for Si, Ge and their compounds, and 44 (54%) too low for metals' oxides. It orders only 24 of 35 clear pairs of films rightly, and wrongly makes nitride faster than silica in dilute HF, and Ge slower than Si in H₂O₂.", "A metal starts with at most four neighbours here, fewer than it has in many solids, and so may react far more easily than its film. Its levels include its uptake of water, which is taken to be fast, so they aren't like for like with a nonmetal's. It can take up only the case's own few waters, which it shares with any second metal, so it may still have too few."], "members": [{"member": "InCl₂(H₂O)–NH₂", "note": "Hydrolysis. The cluster's form has NH₃(In) and OH(In) in place of the named form's NH₂(In) and OH₂(In), since none was found that is clearly lower by ωB97M-V.", "ωB97M-V": 52.8, "PBE0-D3(BJ)": 51.5, "r²SCAN-D4": 54.3, "LC-ωPBE-D3(BJ)": 55.7, "ωB97M-V in C-PCM": 56.5}, {"member": "InCl₂(H₂O)–PH₂", "note": "Hydrolysis.", "ωB97M-V": 85.8, "PBE0-D3(BJ)": 66.9, "r²SCAN-D4": 62.1, "LC-ωPBE-D3(BJ)": 65.6, "ωB97M-V in C-PCM": 79.5}, {"member": "InCl₂(H₂O)–AsH₂", "note": "Hydrolysis.", "ωB97M-V": 92.2, "PBE0-D3(BJ)": 75.3, "r²SCAN-D4": 73.1, "LC-ωPBE-D3(BJ)": 69.8, "ωB97M-V in C-PCM": 99.7}, {"member": "InCl₂(H₂O)–SbH₂", "note": "Hydrolysis.", "ωB97M-V": 123.1, "PBE0-D3(BJ)": 113.8, "r²SCAN-D4": 111.8, "LC-ωPBE-D3(BJ)": 100.7, "ωB97M-V in C-PCM": 134.5}], "agreement": {"margin": 4.0, "all methods": {"on_each_member's_sign": {"agree": 4, "disagree": 0}, "on_each_pair's_order": {"agree": 6, "disagree": 0}}, "PBE0-D3(BJ) against ωB97M-V": {"on_each_member's_sign": {"agree": 4, "disagree": 0}, "on_each_pair's_order": {"agree": 6, "disagree": 0}, "mean_difference": -11.6, "mean_absolute_difference_as_percent_of_the_mean_size": 13.1, "mean_absolute_difference_in_changes_between_members_as_percent_of_their_mean_size": 27.8}, "r²SCAN-D4 against ωB97M-V": {"on_each_member's_sign": {"agree": 4, "disagree": 0}, "on_each_pair's_order": {"agree": 6, "disagree": 0}, "mean_difference": -13.2, "mean_absolute_difference_as_percent_of_the_mean_size": 15.7, "mean_absolute_difference_in_changes_between_members_as_percent_of_their_mean_size": 38.4}, "LC-ωPBE-D3(BJ) against ωB97M-V": {"on_each_member's_sign": {"agree": 4, "disagree": 0}, "on_each_pair's_order": {"agree": 6, "disagree": 0}, "mean_difference": -15.5, "mean_absolute_difference_as_percent_of_the_mean_size": 19.2, "mean_absolute_difference_in_changes_between_members_as_percent_of_their_mean_size": 35.9}, "ωB97M-V in C-PCM against ωB97M-V": {"on_each_member's_sign": {"agree": 4, "disagree": 0}, "on_each_pair's_order": {"agree": 6, "disagree": 0}, "mean_difference": 4.08, "mean_absolute_difference_as_percent_of_the_mean_size": 8.2, "mean_absolute_difference_in_changes_between_members_as_percent_of_their_mean_size": 26.2}}}, {"quantity": "the path's highest free energy above the separate reactants at 25 °C, in kJ/mol", "methods_and_checks": ["Each cluster is a free molecule, whose name gives the bond that breaks after a dash, or as atoms 1 and 2 of its SMILES, and one step's rate isn't a film's etch rate. The functionals' values are def2-TZVPD single points by PySCF 2.15.1, in SMD water unless another continuum is named, on B3LYP-D4's structures, which a learned potential proposed, and with B3LYP-D4's vibrations. Any CCSD(T) is Psi4 1.11's DLPNO, with MP2's correction to the basis limit and ωB97M-V's solvation. The separate reactants are the cluster alone, and the etchant with its waters, each at 1 mol/L but for water, which is pure. Every method's barrier is along the path whose top is the lowest found by ωB97M-V, though it may start from a minimum beside that path, and every method's highest free energy is on that same path, which needn't be the lowest by the other methods. These calculations missed their check against measurements. ωB97M-V's barriers are 13 kJ/mol (17%) off on average for molecules in water, and order 49 of 53 clearly different pairs rightly, but its differences are about as far off as the measured ones are large. Against films' etch rates it's 27 kJ/mol (30%) off for Si, Ge and their compounds, and 44 (54%) too low for metals' oxides. It orders only 24 of 35 clear pairs of films rightly, and wrongly makes nitride faster than silica in dilute HF, and Ge slower than Si in H₂O₂.", "A metal starts with at most four neighbours here, fewer than it has in many solids, and so may react far more easily than its film. Its levels include its uptake of water, which is taken to be fast, so they aren't like for like with a nonmetal's. It can take up only the case's own few waters, which it shares with any second metal, so it may still have too few."], "members": [{"member": "InCl₂(H₂O)–NH₂", "ωB97M-V": 41.8, "PBE0-D3(BJ)": 49.1, "r²SCAN-D4": 35.2, "LC-ωPBE-D3(BJ)": 51.3, "ωB97M-V in C-PCM": 31.1}, {"member": "InCl₂(H₂O)–PH₂", "ωB97M-V": 85.8, "PBE0-D3(BJ)": 66.2, "r²SCAN-D4": 62.1, "LC-ωPBE-D3(BJ)": 65.6, "ωB97M-V in C-PCM": 79.5}, {"member": "InCl₂(H₂O)–AsH₂", "ωB97M-V": 92.2, "PBE0-D3(BJ)": 75.3, "r²SCAN-D4": 73.1, "LC-ωPBE-D3(BJ)": 69.8, "ωB97M-V in C-PCM": 99.7}, {"member": "InCl₂(H₂O)–SbH₂", "ωB97M-V": 123.1, "PBE0-D3(BJ)": 111.0, "r²SCAN-D4": 109.6, "LC-ωPBE-D3(BJ)": 100.7, "ωB97M-V in C-PCM": 134.5}], "agreement": {"margin": 4.0, "all methods": {"on_each_member's_sign": {"agree": 4, "disagree": 0}, "on_each_pair's_order": {"agree": 6, "disagree": 0}}, "PBE0-D3(BJ) against ωB97M-V": {"on_each_member's_sign": {"agree": 4, "disagree": 0}, "on_each_pair's_order": {"agree": 6, "disagree": 0}, "mean_difference": -10.3, "mean_absolute_difference_as_percent_of_the_mean_size": 16.3, "mean_absolute_difference_in_changes_between_members_as_percent_of_their_mean_size": 34.2}, "r²SCAN-D4 against ωB97M-V": {"on_each_member's_sign": {"agree": 4, "disagree": 0}, "on_each_pair's_order": {"agree": 6, "disagree": 0}, "mean_difference": -15.7, "mean_absolute_difference_as_percent_of_the_mean_size": 18.3, "mean_absolute_difference_in_changes_between_members_as_percent_of_their_mean_size": 22.7}, "LC-ωPBE-D3(BJ) against ωB97M-V": {"on_each_member's_sign": {"agree": 4, "disagree": 0}, "on_each_pair's_order": {"agree": 6, "disagree": 0}, "mean_difference": -13.9, "mean_absolute_difference_as_percent_of_the_mean_size": 21.7, "mean_absolute_difference_in_changes_between_members_as_percent_of_their_mean_size": 39.1}, "ωB97M-V in C-PCM against ωB97M-V": {"on_each_member's_sign": {"agree": 4, "disagree": 0}, "on_each_pair's_order": {"agree": 6, "disagree": 0}, "mean_difference": 0.475, "mean_absolute_difference_as_percent_of_the_mean_size": 10.5, "mean_absolute_difference_in_changes_between_members_as_percent_of_their_mean_size": 32.0}}}, {"quantity": "the free energy of the whole reaction with the neutral reagent, between separate molecules with no explicit water at 25 °C, in kJ/mol", "methods_and_checks": ["Each cluster is a free molecule, whose name gives the bond that breaks after a dash, or as atoms 1 and 2 of its SMILES, and one step's rate isn't a film's etch rate. The functionals' values are def2-TZVPD single points by PySCF 2.15.1, in SMD water unless another continuum is named, on B3LYP-D4's structures, which a learned potential proposed, and with B3LYP-D4's vibrations. Any CCSD(T) is Psi4 1.11's DLPNO, with MP2's correction to the basis limit and ωB97M-V's solvation. The separate reactants are the cluster alone, and the etchant with its waters, each at 1 mol/L but for water, which is pure.", "Against eight measured equilibria, ωB97M-V's net reactions are 28 kJ/mol (109%) too favourable for the four in which HF replaces a borate's OH, and 6 (47%) off on average for the rest."], "members": [{"member": "InCl₂(H₂O)–NH₂", "note": "The form of [NH2][In](<-[OH2])([Cl])[Cl] that is used has NH₃(In) and OH(In) in place of the named form's NH₂(In) and OH₂(In), since none was found that is clearly lower by ωB97M-V.", "ωB97M-V": 43.0, "PBE0-D3(BJ)": 46.8, "r²SCAN-D4": 43.5, "LC-ωPBE-D3(BJ)": 48.6, "CCSD(T)": 43.3, "ωB97M-V in C-PCM": 47.8}, {"member": "InCl₂(H₂O)–PH₂", "ωB97M-V": 31.1, "PBE0-D3(BJ)": 42.5, "r²SCAN-D4": 32.6, "LC-ωPBE-D3(BJ)": 28.6, "CCSD(T)": 29.8, "ωB97M-V in C-PCM": 34.1}, {"member": "InCl₂(H₂O)–AsH₂", "ωB97M-V": 50.2, "PBE0-D3(BJ)": 61.7, "r²SCAN-D4": 51.1, "LC-ωPBE-D3(BJ)": 44.6, "CCSD(T)": 49.0, "ωB97M-V in C-PCM": 50.7}, {"member": "InCl₂(H₂O)–SbH₂", "ωB97M-V": 65.5, "PBE0-D3(BJ)": 79.1, "r²SCAN-D4": 67.6, "LC-ωPBE-D3(BJ)": 59.5, "CCSD(T)": 64.9, "ωB97M-V in C-PCM": 66.0}], "agreement": {"margin": 4.0, "all methods": {"on_each_member's_sign": {"agree": 4, "disagree": 0}, "on_each_pair's_order": {"agree": 5, "disagree": 0, "too_close_to_tell": 1}}, "PBE0-D3(BJ) against ωB97M-V": {"on_each_member's_sign": {"agree": 4, "disagree": 0}, "on_each_pair's_order": {"agree": 6, "disagree": 0}, "mean_difference": 10.1, "mean_absolute_difference_as_percent_of_the_mean_size": 21.2, "mean_absolute_difference_in_changes_between_members_as_percent_of_their_mean_size": 26.7}, "r²SCAN-D4 against ωB97M-V": {"on_each_member's_sign": {"agree": 4, "disagree": 0}, "on_each_pair's_order": {"agree": 6, "disagree": 0}, "mean_difference": 1.25, "mean_absolute_difference_as_percent_of_the_mean_size": 2.6, "mean_absolute_difference_in_changes_between_members_as_percent_of_their_mean_size": 4.9}, "LC-ωPBE-D3(BJ) against ωB97M-V": {"on_each_member's_sign": {"agree": 4, "disagree": 0}, "on_each_pair's_order": {"agree": 5, "disagree": 0, "too_close_to_tell": 1}, "mean_difference": -2.12, "mean_absolute_difference_as_percent_of_the_mean_size": 10.4, "mean_absolute_difference_in_changes_between_members_as_percent_of_their_mean_size": 34.3}, "CCSD(T) against ωB97M-V": {"on_each_member's_sign": {"agree": 4, "disagree": 0}, "on_each_pair's_order": {"agree": 6, "disagree": 0}, "mean_difference": -0.7, "mean_absolute_difference_as_percent_of_the_mean_size": 1.8, "mean_absolute_difference_in_changes_between_members_as_percent_of_their_mean_size": 4.9}, "ωB97M-V in C-PCM against ωB97M-V": {"on_each_member's_sign": {"agree": 4, "disagree": 0}, "on_each_pair's_order": {"agree": 5, "disagree": 0, "too_close_to_tell": 1}, "mean_difference": 2.2, "mean_absolute_difference_as_percent_of_the_mean_size": 4.6, "mean_absolute_difference_in_changes_between_members_as_percent_of_their_mean_size": 13.9}}}]}